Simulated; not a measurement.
{"formula": "CsCoCrCl6", "space_group": "C2", "property": "band gap", "method": {"name": "HSE06, without phonons or spin–orbit coupling", "program": "dft", "known_error": "In our tests on 44 magnetic insulators of 3d metals, HSE06 missed the measured gap, mostly an edge of absorption, by 0.7 eV on average, and was usually too wide."}, "notes": ["The least direct gap is taken within one spin.", "HSE06's band edges were sought on its k-mesh, at points where the ground state's bands lie at or near their edges, and where its own levels pointed to a narrower gap. So a place that symmetry doesn't fix is usually taken from those bands, and is only rough.", "Excitations within a partly filled d shell can absorb light far below this gap.", "Coordinates of k are in the reciprocal axes of the conventional cell.", "The remaining notes are on the crystal's structure and ground state.", "The crystal's structure is within 0.1 Å of space group P312.", "r²SCAN+U+rVV10 can choose the wrong magnetic order, or give one to a crystal that really has none.", "With a U, an order of the d orbitals can distort a crystal far more than it really does."], "caution": "The crystal's structure or ground state is in some doubt; see the notes after the results.", "structure": {"cell": {"a": 6.183, "b": 10.757, "c": 7.829, "beta": 90.01}, "sites": [["Cs", "2a", 0, 0, 0], ["Co", "2b", 0, 0.3326, 0.5], ["Cr", "2b", 0, 0.6657, 0.5], ["Cl", "4c", 0.1319, 0.5044, 0.6752], ["Cl", "4c", 0.1729, 0.815, 0.674], ["Cl", "4c", 0.188, 0.1782, 0.6724]], "relaxed_in": "r²SCAN+U+rVV10 (U = 2.3 eV on Co and 1 eV on Cr)", "starting_structure": "a calculated one from the Alexandria database"}, "values": {"band_gap_eV": 3.84, "gap_type": "between opposite spins", "valence_top_at": "Γ", "conduction_bottom_at": "near k = (0.24, 0.62, 0.36)", "least_direct_gap_eV": 3.89, "least_direct_gap_at": "near k = (0.33, 0, −0.33)", "sizes_of_the_largest_moments_within_atomic_spheres_μB": {"Cr": 2.77, "Co": 2.68}}, "ground_state": {"method": "r²SCAN+U+rVV10", "program": "dft", "energy_above_hull_meV_per_atom": 45, "band_gap_eV": 2.79, "magnetic_order": "ferrimagnetic"}, "notes_on_the_results": {"notes": ["The valence top is in the spin of the positive moments, and the conduction bottom in the other.", "The remaining notes are on the crystal's structure and ground state.", "The crystal's relaxation began in space group P312 with 9 atoms in the primitive cell, and didn't keep that symmetry."]}, "run_times": {"this_property": ["HSE06 single point with band energies (9 atoms, 36 k-points, bands at 8 k-points, spin-polarised): 3.4 min on 16 vCPUs (Intel Xeon)."]}}